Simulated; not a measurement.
{"material": "amorphous Ta₂O₅", "defect": "interstitial Mg", "method": "These results are calculated by density functional theory, in the hybrid HSE06 unless a key names another functional. The film is modelled by 6 periodic cells, with no surface, which were chosen from 8 for a low energy and a wide gap. First the learned potential PET-MAD-S 1.6 quenched them from the melt at about 70 K/ps, with springs to keep hot anions from pairing. r²SCAN then aged each by keeping whichever of over 100 local disturbances lowered it, and r²SCAN+rVV10 relaxed it to zero stress. Plain r²SCAN then relaxed its atoms once more. Each site is a random hollow of a cell. The film only relaxes about the defect, and isn't melted or annealed with it, so an impurity that was there during growth may be bonded otherwise. The search can move the defect by a bond or more, and to another place at each charge. Our plane-wave PAW DFT code relaxed each charge at fixed volume and spin, first in r²SCAN (500 eV) from distorted starts and from the neighbouring charges' structures, and then in HSE06 (450 eV) from the best of those, at Γ. Spin–orbit coupling and zero-point motion are left out. Charged cells have Kumagai and Oba's correction, and vertical levels that of Gake et al., both in our own code, with the film's dielectric constants from perturbation theory in r²SCAN, at Γ in one to three of its cells.", "known_error": "In our tests, mostly on vacancies, H and main-group guests in oxides and nitrides, a site's thermodynamic level in HSE06 moved by 0.05 eV in VASP at the same structures (root mean square), by 0.2 in a cell four times as large, and by 0.2 with 60% more starts, which moved a mean of six sites by 0.1. Most hardly moved, and a few by 1 eV or more. Those starts moved HSE06's vertical levels by 0.4 eV, and formation energies in both HSE06 and r²SCAN by 0.2, apart from two sites in Si₃N₄. Where we compared them, HSE06's gaps of such cells lay from about 1.5 eV under measured ones (SiO₂ and AlN) to about 1 over (Nb₂O₅), so whether a level near an edge is in a real film's gap isn't settled.", "check_against_measurements": "In HSE06, eleven vertical levels in amorphous oxides were 0.9 eV from measured absorption, photoemission and detrapping energies (root mean square), which misses our bar of 0.6, though an absorption also has the attraction that these leave out. The error in a change was 1.2 eV, against 2.1 for predicting none. HSE06's thermodynamic levels in two silicate glasses failed against redox potentials in melts: under 80% of pairs were in order, and changes were worse than predicting none. A melt compensates each charge and these cells don't, and the errors follow the defect's charge, by about 1 eV for each unit.", "definitions": "A level is the Fermi level at which two relaxed charges are equal in energy, whatever barrier lies between them. A vertical level keeps the atoms of its first charge, and has no attraction between electron and hole. Each method's edges are its own highest filled and lowest empty levels of the same cell with nothing added. They can be tail states, and they and the film's own traps can lie on the miscoordinated atoms that a fast quench leaves. U is the level at which a charge gains an electron less that at which it loses one. It is given only at sites where every carrier is on or beside the defect, and the spin on the Mg changes in both steps with no bond between anions made or broken, so its mean needn't be the difference of the mean levels. A carrier counts as spread if under about half of it lies in a sphere of 15 atoms' volume. So small a cell can't hold a shallow, hydrogen-like state. A state with no unpaired electron is spin-restricted. Each method has its own state of each charge, which is the lowest that it found, except that one with a spread carrier has to be 0.7 eV lower to count, and one with a carrier trapped elsewhere 0.5 eV. Charges that weren't tried can be lower, as the film itself can trap further carriers. A bond is any contact within 0.45 Å of the covalent radii's sum that no third atom bridges at over 80°. Formation energies have the Fermi level at the method's own valence edge, and exchange atoms with hcp Mg. They leave out what the glass itself gained, where undoing the defect shows a gain. If the Mg held all the change, its formal valence would be the charge. An atom's spin or share is that in its Voronoi cell.", "charges_tried": ["+2", "+1", "0"], "site": "3 of 6", "place_angstrom": [2.59, 5.04, 7.58], "the_host_cells_atoms_by_number_of_bonds_in_r2scan": {"O": {"2": 53, "3": 22}, "Ta": {"5": 11, "6": 16, "7": 3}}, "structure_before_relaxing_made_from_the_r2scan_host": {"lattice_angstrom": [[11.624, -0.407, 0.183], [-0.397, 11.579, -0.076], [0.184, -0.077, 10.814]], "positions_angstrom": {"O1": [2.91, 5.74, 5.23], "O2": [9.47, 3.87, 9.41], "O3": [9.46, 6.57, 5.04], "O4": [4.05, 11.35, 11.11], "O5": [1.87, 8.79, 4.01], "O6": [4.8, 4.68, 3.79], "O7": [8.58, 9.22, 6.25], "O8": [9.9, 10.97, 2.96], "O9": [0.18, 5.49, 5.6], "O10": [2.19, 9.93, 1.69], "O11": [-0.23, 8.32, 6.18], "O12": [9.39, 3.57, 1.46], "O13": [-0.16, 4.14, 3.32], "O14": [2.23, 11.22, 5.72], "O15": [3.24, 1.93, 1.43], "O16": [4.48, 6.99, 6.96], "O17": [4.44, 8.81, 9.88], "O18": [5.48, 8.97, 5.09], "O19": [1.56, 3.87, 1.14], "O20": [4.92, 6.21, 9.63], "O21": [5.24, 0.93, 8.6], "O22": [9.74, 9.31, 0.92], "O23": [8.48, 1.84, 3.33], "O24": [10.16, 2.31, 7.24], "O25": [7.59, 8.34, 3.46], "O26": [4.18, 1.59, 3.75], "O27": [10.09, -0.37, 7.92], "O28": [4.41, 3.44, 9.27], "O29": [1.49, 6.33, 2.96], "O30": [11.2, 1.51, 1.53], "O31": [-0.09, 6.08, 8.19], "O32": [5.13, 4.33, 6.66], "O33": [-0.27, 8.4, 2.58], "O34": [5.94, 2.55, 2.35], "O35": [7.23, 10.84, 2.43], "O36": [6.73, 3.68, 8.77], "O37": [1.76, 13.21, -1.05], "O38": [2.32, 7.27, 9.05], "O39": [6.88, 7.98, 7.79], "O40": [6.9, 8.16, 10.64], "O41": [7.65, 4.67, 3.51], "O42": [7.25, 4.02, 0.59], "O43": [9.58, 0.05, 10.85], "O44": [4.47, 10.83, 3.06], "O45": [11.07, 4.9, 0.4], "O46": [9.02, 6.4, 2.07], "O47": [0.69, 7.58, 11.17], "O48": [9.08, 4.74, 6.98], "O49": [2.39, 8.75, 6.8], "O50": [6.99, 10.84, 4.9], "O51": [8.37, 1.56, 9.04], "O52": [4.29, 4.05, 0.85], "O53": [3.9, 2.04, 6.41], "O54": [9.53, 7.35, 7.84], "O55": [-0.35, 10.74, 5.89], "O56": [5.95, 5.96, 11.87], "O57": [0.88, 0.93, 7.91], "O58": [3.18, -1.08, 8.9], "O59": [7.08, 11.04, 7.51], "O60": [3.07, 7.34, 1.13], "O61": [5.25, 8.53, 2.11], "O62": [0.72, -0.31, 0.19], "O63": [7.61, 5.75, 9.79], "O64": [0.04, 9.92, 8.49], "O65": [0.96, 2.04, 5.49], "O66": [4.92, 9.73, 7.63], "O67": [6.52, 6.42, 5.03], "O68": [2.02, 0.41, 3.39], "O69": [6.92, -0.78, 10.13], "O70": [1.96, 4.55, 9.61], "O71": [7.03, 2.34, 6.74], "O72": [9.84, 0.5, 5.37], "O73": [8.9, 9.35, 9.11], "O74": [9.72, 6.78, 10.38], "O75": [2.49, 3.43, 3.85], "Ta76": [10.29, 7.63, 1.27], "Ta77": [10.3, 11.22, 1.13], "Ta78": [0.98, 6.12, 9.67], "Ta79": [8.75, 0.09, 3.91], "Ta80": [5.81, 4.73, 10.26], "Ta81": [4.82, 5.68, 5.52], "Ta82": [10.14, 9.24, 7.38], "Ta83": [10.43, 6.03, 6.7], "Ta84": [1.26, 9.54, 5.57], "Ta85": [11.37, 3.35, 1.74], "Ta86": [1.44, 5.05, 4.26], "Ta87": [9.15, 4.9, 10.83], "Ta88": [5.32, 2.56, 7.62], "Ta89": [5.12, -0.74, 9.55], "Ta90": [1.64, 8.18, 2.1], "Ta91": [2.95, 3.08, 10.59], "Ta92": [7.98, 7.63, 9.27], "Ta93": [4.91, 7.6, 0.51], "Ta94": [6.03, 9.7, 3.36], "Ta95": [8.53, -0.27, 9.2], "Ta96": [7.65, 3.27, 2.39], "Ta97": [1.54, -0.26, 9.19], "Ta98": [6.67, 9.5, 6.53], "Ta99": [4.18, 3.25, 2.73], "Ta100": [2.67, 1.37, 5.02], "Ta101": [3.47, 0.06, 2.2], "Ta102": [11.16, 0.83, 6.7], "Ta103": [8.04, 6.6, 3.88], "Ta104": [8.47, 3.08, 7.84], "Ta105": [3.69, 8.22, 8.07], "Mg106": [2.59, 5.04, 7.58]}}, "gap_in_hse06_ev": 4.79, "gap_in_r2scan_ev": 3.71, "levels": [{"charges": "+2/+1", "above_valence_edge_in_hse06_ev": 4.38, "below_conduction_edge_in_hse06_ev": 0.41, "above_valence_edge_in_r2scan_ev": 3.54, "notes_on_hse06": ["Here a carrier lies mainly on the film's atoms beyond the defect's first neighbours at charge +1, in a trap that the film has anyway or that the defect made."]}, {"charges": "+1/0", "above_valence_edge_in_hse06_ev": 4.59, "below_conduction_edge_in_hse06_ev": 0.21, "notes_on_hse06": ["Here a carrier lies mainly on the film's atoms beyond the defect's first neighbours at charge +1 and 0, in a trap that the film has anyway or that the defect made."]}], "states_in_hse06": [{"charge": "+2", "unpaired_electrons": 0, "lowest_of_the_charges_tried_at_fermi_levels": "below 4.38 eV", "formation_energy_in_r2scan_ev": -7.71, "correction_included_in_hse06_ev": 0.54, "bonds_of_the_added_Mg": "O at 1.96, O at 2.06, O at 2.10, O at 2.16, O at 2.18, O at 2.25 Å", "unpaired_electrons_tried_in_either_method": [0], "starts": {"HSE06": 1, "r²SCAN": 6}, "largest_force_ev_per_angstrom": 0.027, "relaxed_positions_of_atoms_that_moved_over_0.15_angstrom": {"O1": [2.98, 5.94, 5.03], "O6": [4.93, 4.49, 4.04], "O16": [4.3, 6.97, 7.1], "O19": [1.49, 3.82, 1.0], "O29": [1.37, 6.4, 2.85], "O32": [4.79, 4.46, 6.9], "O33": [-0.28, 8.53, 2.49], "O70": [2.08, 4.62, 9.52], "O71": [6.98, 2.48, 6.71], "O75": [2.51, 3.65, 3.68], "Ta80": [5.88, 4.65, 10.38], "Ta86": [1.44, 5.17, 4.17], "Ta100": [2.7, 1.23, 5.13], "Ta105": [3.57, 8.42, 8.04], "Mg106": [3.64, 5.38, 8.4]}}, {"charge": "+1", "unpaired_electrons": 1, "carriers": "some trapped elsewhere in the film", "lowest_of_the_charges_tried_at_fermi_levels": "above 4.38 eV and below 4.59 eV", "formation_energy_in_r2scan_ev": -4.17, "correction_included_in_hse06_ev": 0.22, "bonds_of_the_added_Mg": "O at 1.96, O at 2.02, O at 2.13, O at 2.18, O at 2.20, O at 2.24 Å", "atoms_with_most_spin": [{"atom": "Ta78", "spin": 0.59, "from_the_added_atom_angstrom": 3.1, "bonds": "O at 1.82, O at 1.98, O at 2.00, O at 2.10, O at 2.10 Å"}], "unpaired_electrons_tried_in_either_method": [1], "starts": {"HSE06": 1, "r²SCAN": 11}, "largest_force_ev_per_angstrom": 0.031, "relaxed_positions_of_atoms_that_moved_over_0.15_angstrom": {"O1": [2.96, 5.9, 5.06], "O6": [4.9, 4.51, 4.0], "O16": [4.32, 6.97, 7.06], "O19": [1.48, 3.83, 1.01], "O32": [4.79, 4.44, 6.9], "O38": [2.43, 7.15, 8.99], "O70": [2.16, 4.59, 9.52], "O75": [2.49, 3.59, 3.72], "Ta105": [3.56, 8.38, 8.06], "Mg106": [3.63, 5.4, 8.4]}}, {"charge": "0", "unpaired_electrons": 2, "carriers": "some trapped elsewhere in the film", "lowest_of_the_charges_tried_at_fermi_levels": "above 4.59 eV", "bonds_of_the_added_Mg": "O at 1.96, O at 2.02, O at 2.16, O at 2.17, O at 2.20, O at 2.24 Å", "atoms_with_most_spin": [{"atom": "Ta78", "spin": 0.59, "from_the_added_atom_angstrom": 3.1, "bonds": "O at 1.82, O at 1.98, O at 2.00, O at 2.10, O at 2.11 Å"}, {"atom": "Ta88", "spin": 0.4, "from_the_added_atom_angstrom": 3.4, "bonds": "O at 1.91, O at 1.95, O at 1.98, O at 2.06, O at 2.13, O at 2.16 Å"}, {"atom": "Ta81", "spin": 0.11, "from_the_added_atom_angstrom": 3.1, "bonds": "O at 1.85, O at 1.90, O at 1.91, O at 1.96, O at 2.04 Å"}], "other_minima": [{"uncorrected_energy_over_this_in_hse06_ev": 0.07, "unpaired_electrons": 0}, {"uncorrected_energy_over_this_in_hse06_ev": 0.68, "unpaired_electrons": 0, "carriers": "on or beside the defect"}], "unpaired_electrons_tried_in_either_method": [0, 2], "starts": {"HSE06": 4, "r²SCAN": 18}, "largest_force_ev_per_angstrom": 0.019, "relaxed_positions_of_atoms_that_moved_over_0.15_angstrom": {"O1": [2.93, 5.92, 5.06], "O6": [4.88, 4.56, 3.94], "O16": [4.33, 6.97, 7.07], "O29": [1.41, 6.35, 2.84], "O32": [4.77, 4.43, 6.83], "O38": [2.43, 7.14, 8.98], "O70": [2.16, 4.59, 9.51], "O71": [7.04, 2.49, 6.7], "O75": [2.49, 3.56, 3.75], "Ta80": [5.9, 4.66, 10.37], "Ta105": [3.56, 8.39, 8.07], "Mg106": [3.64, 5.4, 8.4]}}]}